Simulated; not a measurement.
{"formula": "LaPd5As2", "space_group": "Immm", "property": "electric field gradients and quadrupole couplings", "method": {"name": "r²SCAN", "program": "dft", "known_error": "In our tests on 74 crystals, 83 quadrupole couplings of various elements lay typically 10% from the measured ones, and within 25% four times in five, though small ones can be far off."}, "notes": ["The gradients are for atoms at rest. Vzz is the tensor's principal value of largest size. A coupling is the size of eQVzz/h, for the isotope's tabulated quadrupole moment Q (Stone, IAEA, INDC(NDS)-0833, 2021). A site's number counts its element's sites in the structure's order."], "caution": "Some of these results are doubtful; see the notes after them.", "values": {"sites": {"La": {"Vzz_1e21_V_per_m2": -4.72, "asymmetry": 0.11, "isotope": "139La", "quadrupole_coupling_size_MHz": 23.5, "highest_NQR_line_MHz": 5.04}, "Pd1": {"Vzz_1e21_V_per_m2": null}, "Pd2": {"Vzz_1e21_V_per_m2": null}, "As": {"Vzz_1e21_V_per_m2": -7.0, "asymmetry": 0.88, "Vzz_axis": "along c (towards a neighbouring Pd)", "isotope": "75As", "quadrupole_coupling_size_MHz": 52.7, "highest_NQR_line_MHz": 29.5}}}, "structure": {"cell": {"a": 4.18, "b": 7.157, "c": 9.618}, "sites": [["La", "2a", 0, 0, 0], ["Pd", "2d", 0.5, 0, 0.5], ["Pd", "8l", 0, 0.1927, 0.351], ["As", "4j", 0.5, 0, 0.2501]], "relaxed_in": "r²SCAN", "starting_structure": "a calculated one from the Alexandria database"}, "ground_state": {"method": "r²SCAN", "program": "dft", "energy_above_hull_meV_per_atom": 34, "magnetic_order": "none"}, "notes_on_the_results": {"notes": ["In 10²¹ V/m², Vzz comes out as +4.41 (asymmetry 0.14) at Pd1 and +2.57 (asymmetry 0.98) at Pd2. That isn't given as a value, since it's what is left of large parts that cancel, on which our codes have disagreed.", "By Löwdin's projections, As's p orbital along the axis of Vzz holds 1.25 electrons, and the two across it 1.20 each on average. These counts move charge from anions to cations, so they compare only between sites with like neighbours, and to about 0.03 electron. In our tests an imbalance of under 0.2 electron followed the gradient poorly.", "At La, a coarser mesh of k-points may change the gradient by up to a quarter, or by 0.04 × 10²¹ V/m² where it is small.", "Where the asymmetry is near 1, Vzz's sign and axis say little."]}, "run_times": {"this_property": ["r²SCAN single point with electric field gradients, 2 runs (8 atoms): 14 s (1,215 k-points) and 26 s (2,880 k-points) on 16 vCPUs (AMD EPYC).", "r²SCAN single point (8 atoms, 720 k-points): 30 s on 4 vCPUs (AMD EPYC).", "Together these used 13 vCPU-minutes."]}}